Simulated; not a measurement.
{"formula": "Sr5Si2Sb", "space_group": "I4/mcm", "property": "relaxed structure and formation energy", "method": {"name": "r²SCAN", "program": "dft", "known_error": "On alloys and other crystals with few anions or none in our tests, it missed measured formation enthalpies by 0.05 eV per atom and volumes by 1.5% on average. Its competing phases and elements may have used any of our builds. Put on one zero, their energies agreed within 0.13 meV per atom in nine of ten, but about one magnetic run in fifty ended in another state."}, "notes": ["A learned potential took the relaxation's first steps, and DFT finished it. No distortion of lower symmetry was looked for, except any that an order of spins or orbitals brings, so the crystal may be unstable against one.", "The values with spin–orbit coupling rest on a further run, with no atom moved and the spins started along c. All the others leave it out.", "A label such as Sr1 counts that element's sites, in the structure's order.", "The formation energy is relative to fcc Sr (ferromagnetic in r²SCAN, unlike the real metal; the moments lower that metal by about 8 meV per Sr atom), diamond Si and rhombohedral Sb.", "Our list of phases has no other structure of this formula, so none was compared.", "Its gap is called direct or indirect in the zone of the magnetic cell, which is twice as large as the crystal's primitive cell and folds its bands.", "r²SCAN can choose the wrong magnetic order, or give one to a crystal that really has none."], "values": {"formation_energy_eV_per_atom": -0.759, "energy_above_hull_meV_per_atom": 0, "cohesive_energy_eV_per_atom": 3.37, "band_gap_eV": 0.27, "gap_is_direct": false, "least_direct_gap_eV": 0.41, "density_g_per_cm3": 3.83, "volume_Å3_per_atom": 33.35, "magnetic_order": "antiferromagnetic", "kind_of_order_is_decided_in_this_method": true, "net_moment_μB_per_formula_unit": 0.0, "formation_energy_with_spin_orbit_eV_per_atom": -0.759, "band_gap_with_spin_orbit_eV": 0.27, "dimensions_of_bonding": 3, "is_polar": false, "nearest_neighbours_Å": {"Si–Si": 2.55, "Sr–Si": 3.23, "Sr–Sb": 3.51}, "neighbours": {"Sr1": "4 Si at 3.35 Å, 8 Sr at 3.76 Å and 2 Sb at 3.90 Å", "Sr2": "3 Si (2 at 3.23 and 1 at 3.36 Å), 2 Sb at 3.51 Å and 4 Sr (2 at 3.76, 1 at 3.90 and 1 at 4.02 Å)", "Si": "1 Si at 2.55 Å and 8 Sr (4 at 3.23, 2 at 3.35 and 2 at 3.36 Å)", "Sb": "10 Sr (8 at 3.51 and 2 at 3.90 Å)"}, "lowest_mixture_of_other_formulas": [{"formula": "Sr5SiSb2", "space_group": "Pnma", "share_of_atoms": 0.5, "formation_energy_eV_per_atom": -0.989, "structure_is_by_analogy": true}, {"formula": "Sr2Si", "space_group": "Pnma", "share_of_atoms": 0.375, "formation_energy_eV_per_atom": -0.463, "structure_is_from": "the Materials Project"}, {"formula": "SrSi", "space_group": "Cmcm", "share_of_atoms": 0.125, "formation_energy_eV_per_atom": -0.547, "structure_is_from": "the Materials Project"}], "energy_above_that_mixture_meV_per_atom": -22}, "structure": {"cell": {"a": 8.267, "c": 15.614}, "sites": [["Sr", "4c", 0, 0, 0], ["Sr", "16l", 0.1718, 0.6718, 0.1398], ["Si", "8h", 0.3908, 0.8908, 0], ["Sb", "4a", 0, 0, 0.25]], "relaxed_in": "r²SCAN", "before_relaxation": {"source": "a calculated one from the Alexandria database", "space_group": "I4/mcm", "cell": {"a": 8.273, "c": 15.666}, "sites": [["Sr", "4c", 0, 0, 0], ["Sr", "16l", 0.1724, 0.6724, 0.1395], ["Si", "8h", 0.3906, 0.8906, 0], ["Sb", "4a", 0, 0, 0.25]]}}, "notes_on_the_results": {"notes": ["The hull is built from a list of measured and predicted phases of these elements, in the same method. Most of those were relaxed by a learned potential and then loosely by DFT, which in a few left the potential's cell as it was. Unlike the crystal, the competing phases and elements weren't searched for opposed orders of spins that no one atom holds, which could lower some of them.", "The relaxed crystal is itself among the listed phases, one from Alexandria.", "Each spin is spread over several atoms or lies between them. The spin density's absolute value adds up to 0.88 μB per formula unit, and the moments within atomic spheres, without their signs, to 0.17. The state that counts as parallel spins has a net moment of 1.00 μB per formula unit."]}, "run_times": {"relaxation_and_ground_state": ["The learned potential PET-MAD, first guess at the structure, which DFT may not use (16 atoms): 11 s on 4 vCPUs (Intel Xeon).", "r²SCAN single point, 11 runs (16 atoms): from 8 s (3×3×3 k-mesh, light settings) to 58 s (3×3×3 k-mesh, spin-polarised, light settings) on 4 vCPUs (AMD EPYC), summing to 5.0 min.", "r²SCAN single point, 4 runs: from 9 s (16 atoms, 200 k-points) to 13 s (32 atoms, 16 k-points, spin-polarised, light settings) on 16 vCPUs (AMD EPYC), summing to 43 s.", "r²SCAN relaxation, 2 runs (16 atoms, 75 k-points): 10 s (3 steps) and 15 s (spin-polarised, 5 steps) on 16 vCPUs (AMD EPYC).", "r²SCAN relaxation (16 atoms, 32 k-points, 5 steps): 26 s on 4 vCPUs (AMD EPYC).", "r²SCAN single point, 14 runs (spin-polarised): from 15 s (16 atoms, 16 k-points, light settings) to 6.4 min (32 atoms, 16 k-points, light settings) on 4 vCPUs (Intel Xeon), summing to 27 min.", "r²SCAN single point, 2 runs (32 atoms, 64 k-points, spin-polarised): 83 s to 6.5 min each on 16 vCPUs (Intel Xeon).", "r²SCAN single point with band energies, 4 runs (32 atoms, spin-polarised): from 58 s (15 k-points, bands at 12 k-points) to 9.7 min (64 k-points, bands at 45 k-points) on 16 vCPUs (Intel Xeon), summing to 17 min.", "r²SCAN+SOC single point with band energies (32 atoms, 15 k-points, bands at 12 k-points): 25 min on 16 vCPUs (Intel Xeon).", "Together these used 16 vCPU-hours."]}}